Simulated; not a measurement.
{"formula": "Gd4CCl6", "space_group": "Pbam", "property": "relaxed structure and formation energy", "method": {"name": "r²SCAN+rVV10", "program": "dft"}, "notes": ["The hull is built from a list of measured and predicted phases of these elements, in the same method. Most of those were relaxed by a learned potential and then loosely by DFT, which in a few left the potential's cell as it was.", "A label such as Gd1 counts that element's sites, in the structure's order.", "Our list of phases has no other structure of this formula, so none was compared.", "Without a U, r²SCAN+rVV10 can turn an insulating oxide or halide with moments into a metal."], "caution": "Some of these results are doubtful; see the notes after them.", "values": {"formation_energy_eV_per_atom": -2.148, "energy_above_hull_meV_per_atom": 9, "cohesive_energy_eV_per_atom": 5.12, "band_gap_eV": 0.0, "states_at_fermi_level_per_eV_per_atom": 0.14, "unenhanced_sommerfeld_coefficient_mJ_per_K2_per_mol_of_atoms": 0.33, "density_g_per_cm3": 4.65, "volume_Å3_per_atom": 27.69, "magnetic_order": "antiferromagnetic", "kind_of_order_is_decided_in_this_method": false, "net_moment_μB_per_formula_unit": 0.0, "dimensions_of_bonding": 3, "is_polar": false, "nearest_neighbours_Å": {"Gd–C": 2.47, "Gd–Cl": 2.75}, "neighbours": {"Gd1": "1 C at 2.47 Å, 5 Cl (4 at 2.75 and 1 at 2.84 Å) and 4 Gd at 3.55 Å [GdCCl₅ octahedron, angles 83 to 96°]", "Gd2": "2 C at 2.55 Å, 4 Cl (1 at 2.77, 1 at 2.78 and 2 at 2.81 Å) and 5 Gd (1 at 3.39 and 4 at 3.55 Å) [GdC₂Cl₄ octahedron, angles 85 to 96°]", "C": "6 Gd (2 at 2.47 and 4 at 2.55 Å)", "Cl1": "3 Gd (2 at 2.81 and 1 at 2.84 Å)", "Cl2": "3 Gd (2 at 2.75 and 1 at 2.77 Å)", "Cl3": "3 Gd (2 at 2.75 and 1 at 2.78 Å)"}, "lowest_mixture_of_other_formulas": [{"formula": "Gd3CCl3", "space_group": "I4_132", "share_of_atoms": 0.636, "formation_energy_eV_per_atom": -1.852}, {"formula": "GdCl3", "space_group": "P6_3/m", "share_of_atoms": 0.364, "formation_energy_eV_per_atom": -2.69, "structure_is_from": "the Materials Project"}], "energy_above_that_mixture_meV_per_atom": 9}, "structure": {"cell": {"a": 12.32, "b": 13.017, "c": 3.798}, "sites": [["Gd", "4g", 0.1197, 0.1526, 0], ["Gd", "4h", 0.1105, 0.9223, 0.5], ["C", "2a", 0, 0, 0], ["Cl", "4g", 0.2481, 0.8309, 0], ["Cl", "4h", 0.0047, 0.2606, 0.5], ["Cl", "4h", 0.2379, 0.58, 0.5]], "relaxed_in": "r²SCAN+rVV10", "before_relaxation": {"source": "a guess, made by putting other elements into another crystal's structure, and relaxing or resizing it with learned potentials", "space_group": "Pbam", "cell": {"a": 12.455, "b": 13.118, "c": 3.835}, "sites": [["Gd", "4g", 0.1195, 0.1529, 0], ["Gd", "4h", 0.1084, 0.923, 0.5], ["C", "2a", 0, 0, 0], ["Cl", "4g", 0.2422, 0.8264, 0], ["Cl", "4h", 0.0065, 0.2587, 0.5], ["Cl", "4h", 0.2416, 0.5802, 0.5]]}}, "notes_on_the_results": {"notes": ["DFT reaches this structure both by itself and after a learned potential has taken the relaxation's first steps. No distortion of lower symmetry was looked for, except any that an order of spins or orbitals brings, so the crystal may be unstable against one.", "The states at the Fermi level are averaged over about 0.1 eV. Its bands overlap so little that this average may be what gives it most of them, so they and the Sommerfeld coefficient are only rough.", "Through its 1 C and 5 Cl, Gd1 shares edges with 6 Gd, and corners with 3 Gd (Gd–C/Cl–Gd 134 to 180°). Through its 2 C and 4 Cl, Gd2 shares edges with 7 Gd, and corners with 4 Gd (Gd–C/Cl–Gd 134 to 180°).", "The formation energy is relative to ferromagnetic hcp Gd, graphite and Cl₂ molecules.", "The relaxed crystal is itself among the listed phases, one built by analogy with a form of Gd₄SiBr₆.", "The magnetic order is undecided, since the lowest states are too close to rank with confidence.", "It has no gap, as the valence and conduction bands overlap, by at least 0.04 eV.", "r²SCAN+rVV10 can choose the wrong magnetic order in a metal."], "on_the_method": {"known_error": "On compounds with a large volume per atom in our tests, it missed measured formation enthalpies by 0.06 eV per atom and volumes by 1.7% on average. Its competing phases and elements may have used any of our builds. Put on one zero, their energies agreed within 0.13 meV per atom in nine of ten, but about one magnetic run in fifty ended in another state."}}, "run_times": {"relaxation_and_ground_state": ["The learned potential PET-OMat, first guess at the structure, which DFT may not use (22 atoms): 10 s on 4 vCPUs (AMD EPYC).", "r²SCAN+rVV10 single point, 62 runs (spin-polarised): from 19 s (22 atoms, 48 k-points, light settings) to 84 s (22 atoms, 162 k-points) on 16 vCPUs (Intel Xeon), summing to 47 min.", "r²SCAN+rVV10 relaxation, 2 runs (22 atoms, spin-polarised): 37 s (24 k-points, 5 steps) and 2.2 min (56 k-points, 8 steps) on 16 vCPUs (Intel Xeon).", "r²SCAN+rVV10 single point with band energies, 3 runs (22 atoms, 162 k-points, spin-polarised): from 2.2 min (bands at 44 k-points) to 3.1 min (bands at 130 k-points) on 16 vCPUs (Intel Xeon), summing to 7.9 min.", "Together these used 15 vCPU-hours."]}}